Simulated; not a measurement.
{"formula": "Bi7Ta3O18", "space_group": "P1", "property": "relaxed structure and formation energy", "method": {"name": "r²SCAN", "program": "dft", "known_error": "On oxides and halides in our tests, it missed measured formation enthalpies by 0.07 eV per atom and volumes by 1% on average. Its competing phases and elements may have used any of our builds. Put on one zero, their energies agreed within 0.13 meV per atom in nine of ten, but about one magnetic run in fifty ended in another state."}, "notes": ["The values with spin–orbit coupling rest on a further run, with no atom moved. All the others leave it out. In our tests on four compounds of Pb, formation energies lay 0.12 eV per atom below measured enthalpies on average without the coupling, and 0.03 below with it.", "The hull is built from a list of measured and predicted phases of these elements, in the same method. Most of those were relaxed by a learned potential and then loosely by DFT, which in a few left the potential's cell as it was.", "In our tests the cohesive energies of 22 transition metals missed by 0.4 eV per atom on average, and a compound carries its elements' errors in proportion.", "Without spin–orbit coupling, which lowers free atoms of Tl, Pb, Bi and Po, the cohesive energy is too high.", "A label such as Bi1 counts that element's sites, in the structure's order.", "The formation energy is relative to rhombohedral Bi, bcc Ta and O₂ molecules.", "With spin–orbit coupling a gap in r²SCAN is usually too narrow, so it needn't be nearer the real one than the gap without."], "caution": "Some of these results are doubtful; see the notes after them.", "structure": {"cell": {"a": 6.655, "b": 7.613, "c": 16.687, "alpha": 103.15, "beta": 94.23, "gamma": 90.06}, "sites": [["Bi", "1a", 0, 0, 0], ["Bi", "1a", 0.0025, 0.4811, 0.9764], ["Bi", "1a", 0.132, 0.0336, 0.5845], ["Bi", "1a", 0.1297, 0.5413, 0.6197], ["Bi", "1a", 0.2998, 0.9045, 0.7992], ["Bi", "1a", 0.3573, 0.3889, 0.7959], ["Bi", "1a", 0.4681, 0.7556, 0.016], ["Bi", "1a", 0.4751, 0.2534, 0.0173], ["Bi", "1a", 0.6162, 0.8046, 0.616], ["Bi", "1a", 0.6292, 0.2927, 0.5884], ["Bi", "1a", 0.669, 0.0984, 0.2009], ["Bi", "1a", 0.7206, 0.5939, 0.1897], ["Bi", "1a", 0.9013, 0.7033, 0.4116], ["Bi", "1a", 0.9587, 0.2159, 0.4048], ["Ta", "1a", 0.1915, 0.8427, 0.188], ["Ta", "1a", 0.1952, 0.341, 0.1902], ["Ta", "1a", 0.418, 0.4611, 0.4167], ["Ta", "1a", 0.4237, 0.9566, 0.4119], ["Ta", "1a", 0.828, 0.6462, 0.7936], ["Ta", "1a", 0.8334, 0.1417, 0.7908], ["O", "1a", 0.1228, 0.579, 0.7598], ["O", "1a", 0.1276, 0.1781, 0.7781], ["O", "1a", 0.1179, 0.505, 0.434], ["O", "1a", 0.1239, 0.9272, 0.4443], ["O", "1a", 0.1348, 0.5978, 0.2007], ["O", "1a", 0.1625, 0.3143, 0.0606], ["O", "1a", 0.1655, 0.739, 0.0616], ["O", "1a", 0.2421, 0.0777, 0.1605], ["O", "1a", 0.2882, 0.8222, 0.6656], ["O", "1a", 0.303, 0.9275, 0.2993], ["O", "1a", 0.3086, 0.9812, 0.9652], ["O", "1a", 0.3179, 0.3677, 0.2978], ["O", "1a", 0.316, 0.4717, 0.9347], ["O", "1a", 0.333, 0.3243, 0.6473], ["O", "1a", 0.3575, 0.2192, 0.4375], ["O", "1a", 0.4568, 0.9779, 0.5372], ["O", "1a", 0.4601, 0.563, 0.5369], ["O", "1a", 0.4711, 0.6983, 0.3952], ["O", "1a", 0.4912, 0.3664, 0.156], ["O", "1a", 0.4913, 0.7872, 0.1577], ["O", "1a", 0.5472, 0.1005, 0.8026], ["O", "1a", 0.553, 0.7032, 0.8035], ["O", "1a", 0.6449, 0.0378, 0.0725], ["O", "1a", 0.6947, 0.0068, 0.4012], ["O", "1a", 0.6992, 0.4034, 0.4058], ["O", "1a", 0.7378, 0.5294, 0.0644], ["O", "1a", 0.7766, 0.5397, 0.6687], ["O", "1a", 0.7744, 0.1382, 0.6723], ["O", "1a", 0.798, 0.41, 0.8208], ["O", "1a", 0.8812, 0.7813, 0.5385], ["O", "1a", 0.8872, 0.8817, 0.764], ["O", "1a", 0.9038, 0.1604, 0.912], ["O", "1a", 0.9113, 0.8939, 0.197], ["O", "1a", 0.9153, 0.2987, 0.2016], ["O", "1a", 0.9311, 0.7474, 0.9066], ["O", "1a", 0.9693, 0.2572, 0.533]], "relaxed_in": "r²SCAN", "before_relaxation": {"source": "a measured one from the Crystallography Open Database", "space_group": "P1", "cell": {"a": 6.636, "b": 7.602, "c": 16.537, "alpha": 103.21, "beta": 93.67, "gamma": 90.09}, "sites": [["Bi", "1a", 0, 0, 0], ["Bi", "1a", 0.0035, 0.4855, 0.9756], ["Bi", "1a", 0.1268, 0.0397, 0.5852], ["Bi", "1a", 0.1343, 0.5442, 0.6113], ["Bi", "1a", 0.2969, 0.9018, 0.7985], ["Bi", "1a", 0.3512, 0.391, 0.7927], ["Bi", "1a", 0.4723, 0.7563, 0.0136], ["Bi", "1a", 0.478, 0.2545, 0.0151], ["Bi", "1a", 0.617, 0.8071, 0.615], ["Bi", "1a", 0.6296, 0.2942, 0.5865], ["Bi", "1a", 0.6633, 0.0996, 0.2008], ["Bi", "1a", 0.7155, 0.5964, 0.1904], ["Bi", "1a", 0.9083, 0.7021, 0.4086], ["Bi", "1a", 0.964, 0.2093, 0.4003], ["Ta", "1a", 0.189, 0.8438, 0.1873], ["Ta", "1a", 0.191, 0.3416, 0.188], ["Ta", "1a", 0.4227, 0.4592, 0.413], ["Ta", "1a", 0.4275, 0.9559, 0.4105], ["Ta", "1a", 0.8244, 0.647, 0.7929], ["Ta", "1a", 0.8293, 0.1431, 0.7911], ["O", "1a", 0.1186, 0.5817, 0.7596], ["O", "1a", 0.1216, 0.1807, 0.7758], ["O", "1a", 0.1235, 0.5112, 0.4364], ["O", "1a", 0.1275, 0.9322, 0.4426], ["O", "1a", 0.1299, 0.5964, 0.2008], ["O", "1a", 0.1612, 0.3155, 0.059], ["O", "1a", 0.1631, 0.7391, 0.0596], ["O", "1a", 0.2402, 0.0777, 0.1578], ["O", "1a", 0.2896, 0.8238, 0.6638], ["O", "1a", 0.3015, 0.9313, 0.2978], ["O", "1a", 0.3095, 0.984, 0.9656], ["O", "1a", 0.3115, 0.3653, 0.2956], ["O", "1a", 0.3125, 0.473, 0.931], ["O", "1a", 0.3275, 0.3232, 0.6428], ["O", "1a", 0.3629, 0.2199, 0.4362], ["O", "1a", 0.4583, 0.9765, 0.5346], ["O", "1a", 0.4608, 0.5632, 0.5342], ["O", "1a", 0.4757, 0.6976, 0.3908], ["O", "1a", 0.4891, 0.3671, 0.1546], ["O", "1a", 0.4909, 0.7928, 0.1572], ["O", "1a", 0.54, 0.0981, 0.7994], ["O", "1a", 0.5504, 0.7034, 0.8064], ["O", "1a", 0.6481, 0.041, 0.0724], ["O", "1a", 0.7003, 0.0021, 0.3968], ["O", "1a", 0.704, 0.4037, 0.401], ["O", "1a", 0.735, 0.5343, 0.0658], ["O", "1a", 0.7672, 0.5405, 0.67], ["O", "1a", 0.7738, 0.1368, 0.6698], ["O", "1a", 0.7911, 0.41, 0.8208], ["O", "1a", 0.88, 0.7769, 0.5362], ["O", "1a", 0.8844, 0.8831, 0.7628], ["O", "1a", 0.8992, 0.1566, 0.9106], ["O", "1a", 0.9106, 0.8964, 0.1968], ["O", "1a", 0.9148, 0.3039, 0.2024], ["O", "1a", 0.9235, 0.7471, 0.9086], ["O", "1a", 0.9661, 0.257, 0.5292]]}}, "values": {"formation_energy_eV_per_atom": -2.025, "energy_above_hull_meV_per_atom": 3, "cohesive_energy_eV_per_atom": 5.27, "band_gap_eV": 3.0, "gap_is_direct": false, "least_direct_gap_eV": 3.16, "density_g_per_cm3": 9.28, "volume_Å3_per_atom": 14.66, "magnetic_order": "none", "formation_energy_with_spin_orbit_eV_per_atom": -1.904, "band_gap_with_spin_orbit_eV": 2.67, "least_direct_gap_with_spin_orbit_eV": 2.78, "dimensions_of_bonding": 3, "is_polar": true, "nearest_neighbours_Å": {"Ta–O": 1.87, "Bi–O": 2.05}, "neighbours": {"Bi1": "7 O (3 at 2.17 to 2.21 and 4 at 2.58 to 2.96 Å)", "Bi2, Bi5 and Bi9": "7 O at 2.17 to 2.89 Å [more O from 3.44 Å]", "Bi3": "7 O (6 at 2.29 to 2.55 and 1 at 2.90 Å) [1 more O at 3.17 Å]", "Bi4": "7 O at 2.24 to 2.95 Å [1 more O at 3.04 Å]", "Bi6 and Bi10": "7 O at 2.17 to 2.93 Å [more O from 3.40 Å]", "Bi7, Bi8 and Bi14": "6 O at 2.09 to 2.70 Å", "Bi11, Bi12 and Bi13": "6 O (3 at 2.05 to 2.25 and 3 at 2.57 to 2.87 Å) [more O from 3.37 Å]", "Ta1, Ta2, Ta3, Ta4, Ta5 and Ta6": "6 O at 1.87 to 2.13 Å [TaO₆ octahedron, uneven bonds, angles 75 to 104°]", "O1, O4, O7 and O19": "1 Ta at 2.07 to 2.13 Å and 3 Bi (2 at 2.20 to 2.36 and 1 at 2.59 to 2.66 Å)", "O2, O21, O22, O24, O25, O32, O33, O34 and O35": "1 Ta at 1.87 to 2.02 Å and 2 Bi (1 at 2.17 to 2.36 and 1 at 2.46 to 2.72 Å)", "O3": "1 Ta at 2.06 Å and 2 Bi at 2.16 and 2.37 Å", "O5 and O18": "2 Ta at 1.95 to 1.97 Å (152 to 154° apart) and 1 Bi at 2.75 to 2.86 Å", "O6, O16 and O20": "1 Ta at 2.06 to 2.12 Å and 3 Bi at 2.24 to 2.59 Å", "O8, O15, O29 and O31": "2 Ta at 1.97 to 2.01 Å (144 to 149° apart) and 2 Bi at 2.67 to 2.96 Å", "O9, O14 and O36": "4 Bi at 2.09 to 2.55 Å", "O10 and O12": "2 Ta at 1.88 to 2.01 Å (165 to 167° apart)", "O11 and O23": "4 Bi (3 at 2.08 to 2.41 and 1 at 2.69 to 2.72 Å)", "O13": "4 Bi at 2.24 to 2.57 Å", "O17 and O27": "1 Ta at 1.98 to 2.06 Å and 3 Bi (1 at 2.21 to 2.22 and 2 at 2.55 to 2.71 Å)", "O26": "4 Bi (1 at 2.05, 1 at 2.35 and 2 at 2.67 to 2.70 Å, the nearest two 135° apart)", "O28": "1 Ta at 1.98 Å and 3 Bi (1 at 2.20, 1 at 2.68 and 1 at 2.90 Å)", "O30": "4 Bi (3 at 2.08 to 2.49 and 1 at 2.95 Å)"}, "shortest_distances_of_other_pairs_Å": {"Bi–Ta": 3.46, "Bi–Bi": 3.61, "Ta–Ta": 3.78}, "lowest_mixture_of_other_formulas": [{"formula": "Bi4Ta2O11", "space_group": "P-1", "share_of_atoms": 0.607, "formation_energy_eV_per_atom": -2.099, "structure_is_from": "the Materials Project"}, {"formula": "Bi3TaO7", "space_group": "P-1", "share_of_atoms": 0.393, "formation_energy_eV_per_atom": -1.916, "structure_is_by_analogy": true}], "energy_above_that_mixture_meV_per_atom": 3}, "measured": ["Measured at 293 K: a = 6.636 Å, b = 7.602 Å, c = 16.537 Å, α = 103.21°, β = 93.67° and γ = 90.09° (Ling et al., Acta Crystallographica B, 1999; COD 2003076). The relaxed volume is 1.3% larger. In the measured cell, the relaxed fractional coordinates put every atom within 0.13 Å of its measured place.", "Measured on Bi7Ta3O18 (phase not stated): density 9.395 g/cm³ (from XRD lattice parameters).", "Measured: volume 14.47 Å³/atom (293 K, diffraction)."], "notes_on_the_results": {"notes": ["DFT reaches this structure both by itself and after a learned potential has taken the relaxation's first steps. No distortion of lower symmetry was looked for, except any that an order of spins or orbitals brings, so the crystal may be unstable against one.", "Through its 6 to 7 O, each Bi shares edges with 3 to 8 Bi and 1 to 2 Ta, and corners with 1 to 6 Bi and 0 to 2 Ta. Through its 6 O, each Ta shares edges with 3 to 5 Bi, and corners with 3 to 5 Bi and 2 to 3 Ta (Ta–O–Ta 144 to 167°).", "Another structure of this formula, one from the Materials Project in space group C2/m, lies 1 meV per atom above the crystal, which counts as a tie, and has nearly the same volume.", "The relaxed crystal is itself among the listed phases, one from the Materials Project, and the Materials Project or the COD lists a sample in its space group.", "No moments survive from a start with parallel spins.", "The band gap is indirect, from the zone-boundary point k = (0, 0.5, −0.5) to a point near k = (−0.5, 0.09, 0.46). The least direct gap lies at Γ. Here k is in the reciprocal axes of the conventional cell.", "Its band edges weren't searched for again with spin–orbit coupling, so its gap with that may be too wide.", "Without spin–orbit coupling, a wide gap in r²SCAN of an oxide of Bi is typically within about 10% of the measured edge of absorption."]}, "run_times": {"relaxation_and_ground_state": ["The learned potential PET-MAD, first guess at the structure, which DFT may not use (56 atoms): 24 s on 4 vCPUs (AMD EPYC).", "r²SCAN single point, 3 runs (56 atoms): from 76 s (12 k-points, spin-polarised) to 2.8 min (48 k-points) on 4 vCPUs, summing to 5.8 min.", "r²SCAN single point (56 atoms, 9 k-points): 17 s on 16 vCPUs (AMD EPYC).", "r²SCAN relaxation, 2 runs (56 atoms): 2.1 min (9 k-points, 9 steps) and 2.2 min (12 k-points, 10 steps) on 4 vCPUs (Intel Xeon 6975P-C).", "r²SCAN single point with band energies, 3 runs (56 atoms, 12 k-points): from 56 s (bands at 36 k-points) to 71 s (bands at 55 k-points) on 16 vCPUs (AMD EPYC), summing to 3.2 min.", "r²SCAN+SOC single point with band energies (56 atoms, 9 k-points, bands at 13 k-points): 2.0 min on 16 vCPUs (AMD EPYC).", "Together these used 2.2 vCPU-hours."]}}